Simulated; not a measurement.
{"formula": "CuBr", "space_group": "F-43m", "property": "an insulator's quasiparticle gap, as photoemission measures it", "method": {"name": "G₀W₀, starting from the crystal as relaxed in r²SCAN", "program": "dft", "settings": {"start": "r²SCAN"}, "as_run": ["G₀W₀ from r²SCAN, by the DFT code, on the structure that r²SCAN relaxed in the DFT code, with the screening's full dependence on frequency and without spin–orbit coupling or phonons."], "by_quantity": ["band gap, least direct gap: G₀W₀ from r²SCAN"], "in_general": "One step of many-body perturbation theory corrects a starting functional's band edges for screened exchange and correlation. Excitons, phonons and spin–orbit coupling, which usually lower absorption edges, are left out. Started from r²SCAN it averaged 0.1 eV above 24 simple solids' measured gaps, and started from HSE06 0.3, scattering by 0.2. Those tests extrapolated the basis, where this calculation takes the DFT code's correction for it, and their errors needn't hold where compact d or f levels form a band edge. The DFT code calculates the quasiparticle levels. Our own scripts extrapolate them in k-points, apply the DFT code's correction for the incomplete basis, interpolate the corrections onto the crystal's denser bands, and for heavy atoms may estimate spin–orbit coupling from its effect in r²SCAN."}, "notes": ["G₀W₀ from r²SCAN, by the DFT code, on the structure that r²SCAN relaxed in the DFT code, with the screening's full dependence on frequency and without spin–orbit coupling or phonons."], "caution": "Some of these results are doubtful; see the notes after them.", "values": {"band_gap_by_G₀W₀_from_r²SCAN_in_eV": 2.45, "least_direct_gap_by_G₀W₀_from_r²SCAN_in_eV": 2.45, "excess_of_the_least_direct_gap_over_the_band_gap_by_G₀W₀_from_r²SCAN_in_eV": 0}, "structure": {"cell": {"a": 5.656}, "sites": [["Cu", "4a", 0, 0, 0], ["Br", "4c", 0.25, 0.25, 0.25]], "relaxed_in": "r²SCAN", "starting_structure": "a measured one from the Crystallography Open Database"}, "notes_on_the_results": {"notes": ["Band gap by G₀W₀: 2.45 eV, direct, at Γ.", "In r²SCAN, G₀W₀'s two edge states lie 0.90 eV apart. With bare exact exchange in place of r²SCAN's exchange and correlation they would lie 11.7 eV apart, so screening takes back 9.3 eV. The quasiparticles' weights Z are 0.71 at the top and 0.81 at the bottom.", "Convergence: 729 k-points, with the screening and the empty bands cut off at 100 eV, give an unconverged 1.71 eV between the final edge states. Extrapolating the mesh, from 343 and 729 points, changes that by +0.01 eV. The DFT code's own correction for the incomplete basis, taken from two further runs on that finer mesh, one without it and one with it and with the program's own choice of bands and screening cutoff, changes those states' separation by +0.73 eV. The numerical error is about ±0.29 eV, mostly from the basis. That error's share from the basis isn't measured for this crystal, but is taken as 40% of the correction, and at least 0.25 eV.", "G₀W₀ more than doubles r²SCAN's gap, so it depends more than usual on that start. In our tests on 14 such crystals (with an extrapolated basis), a start from HSE06 gave 0.1 to 1.3 eV more, with a median of 0.45. The compact d levels of Cu converge very slowly with the basis in GW, so where they form a band edge, the gap rests on the DFT code's correction for that basis, and may be off by a few tenths of an eV. Spin–orbit coupling narrows r²SCAN's gap by 0.03 eV."], "on_the_method": {"caveats": ["The compact d levels of Cu converge very slowly with the basis in GW, so where they form a band edge, the gap rests on the DFT code's correction for that basis, and may be off by a few tenths of an eV.", "The numerical error is about ±0.29 eV, mostly from the basis. That error's share from the basis isn't measured for this crystal, but is taken as 40% of the correction, and at least 0.25 eV.", "G₀W₀ more than doubles r²SCAN's gap, so it depends more than usual on that start. In our tests on 14 such crystals (with an extrapolated basis), a start from HSE06 gave 0.1 to 1.3 eV more, with a median of 0.45."], "uncertainty_of_the_calculation": {"band gap": "0.29 eV"}}}, "run_times": {"this_calculation": ["G₀W₀@r²SCAN quasiparticle energies with their ground state, 3 runs (2 atoms, 116 bands, 100 eV screening cutoff): from 65 s (7×7×7 k-mesh) to 11 min (9×9×9 k-mesh) on 4 vCPUs (Intel Xeon), summing to 14 min.", "G₀W₀@r²SCAN quasiparticle energies without the basis correction, with their ground state (2 atoms, 9×9×9 k-mesh, 116 bands, 100 eV screening cutoff): 2.1 min on 4 vCPUs (Intel Xeon).", "G₀W₀@r²SCAN quasiparticle energies with the basis correction, with their ground state (2 atoms, 9×9×9 k-mesh, 82 bands, 100 eV screening cutoff): 1.9 min on 4 vCPUs (Intel Xeon).", "r²SCAN single point with band energies, 2 runs (2 atoms, 8×8×8 k-mesh): 2 s (bands at 53 k-points) and 4 s (bands at 1 k-point) on 4 vCPUs (Intel Xeon).", "r²SCAN+SOC single point with band energies (2 atoms, 7×7×7 k-mesh, with a search for the band edges over many further k-points): 20 s on 4 vCPUs (Intel Xeon).", "Together these used 72 vCPU-minutes."]}}